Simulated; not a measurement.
{"formula": "NiMn4O8", "space_group": "C2/m", "property": "refractive index and optical absorption", "method": {"name": "r²SCAN+U by independent particles, moved to HSE06's gap, without excitons, local fields, phonons or spin–orbit coupling", "program": "dft", "known_error": "We have no test on magnets, and in our tests on 54 other crystals with direct gaps over 1.2 eV, it missed the refractive index measured below the gap by 3% on average."}, "notes": ["In a magnet one shift for all transitions is crude, and those within an ion's own shell, which colour many such crystals, are missing.", "The onsets share the error of HSE06's gap. In our tests on 44 magnetic insulators of 3d metals, HSE06 missed the measured gap, mostly an edge of absorption, by 0.7 eV on average, and was usually too wide.", "Coordinates of k are in the reciprocal axes of the conventional cell.", "The remaining notes are on the crystal's structure and ground state.", "In our tests on oxides, the gap in r²SCAN with a U missed measured ones by 0.5 eV on average, and was about as often too wide as too narrow.", "r²SCAN+U can choose the wrong magnetic order, or give one to a crystal that really has none."], "caution": "The crystal's structure or ground state is in some doubt; see the notes after the results.", "values": {"refractive_index_at_long_wavelengths": 2.25, "electronic_permittivity": 5.08, "refractive_index_at_589_nm": 2.36, "refractive_index_at_589_nm_by_polarisation": {"at 10° from a": 2.15, "nearly perpendicular to the ab plane": 2.39, "along b": 2.53}, "birefringence_at_long_wavelengths": 0.332, "birefringence_at_589_nm": 0.378, "abbe_number": 15, "onset_of_direct_absorption_at_1_per_μm_eV": 3.36, "onset_above_band_gap_eV": 0.63, "onset_of_direct_absorption_at_10_per_μm_eV": 4.11, "direct_absorption_at_589_nm_per_μm": 0, "efficiency_of_an_ideal_solar_cell_0.5_μm_thick_by_direct_absorption_percent": 1.8}, "structure": {"cell": {"a": 9.719, "b": 5.674, "c": 6.759, "beta": 128.57}, "sites": [["Ni", "2a", 0, 0, 0], ["Mn", "4h", 0, 0.2521, 0.5], ["Mn", "4i", 0.2714, 0, 0.0047], ["O", "4i", 0.0196, 0, 0.7073], ["O", "4i", 0.4997, 0, 0.6912], ["O", "8j", 0.2074, 0.2308, 0.1422]], "relaxed_in": "r²SCAN+U (U = 2.4 eV on Ni and 1.7 eV on Mn)", "starting_structure": "a calculated one from the Alexandria database"}, "ground_state": {"method": "r²SCAN+U", "program": "dft", "energy_above_hull_meV_per_atom": 61, "magnetic_order": "ferrimagnetic"}, "notes_on_the_results": {"notes": ["Every transition is moved up by 1.48 eV, which makes the least direct gap 3.12 eV, as in HSE06. The band gap in HSE06 is 2.73 eV, and without phonons nothing is absorbed between the two.", "The transition across r²SCAN+U's least direct gap, at a point near k = (1, 0.28, −0.5), is weak: its Kane energy 2|p|²/m is 0.03 eV, as a mean over polarisations. The first transition at that point whose mean Kane energy is 1 eV or more lies 2.47 eV higher.", "Some polarisation reaches 1 per μm at 3.19 eV, and at 3.40 eV all of them do, a spread of 0.21 eV. The first polarisation lies nearly perpendicular to the ab plane and the last at 3° from a, 80° apart.", "Up to 10 eV, the mean ε₂, smoothed, has peaks of 7.0 at 4.9 eV and 6.9 at 5.7 eV.", "The mean indices, the absorption, its onsets and the efficiency are from n and k averaged over the three principal polarisations, whose permittivities are the eigenvalues of the complex tensor. The electronic permittivity is the mean of those eigenvalues in the static limit, and so needn't be the mean index squared.", "Sunlight (AM1.5G) offers 3.7 mA/cm² above the band gap of 2.73 eV, of which a film 500 nm thick on a mirror, with no reflection at its front, absorbs 0.8 by direct transitions. With only the radiative loss of a perfect absorber with that gap, a film's efficiency would be 1.8%. With so indirect a gap a real film also absorbs with a phonon's help, as silicon does, and could be far more efficient.", "The remaining notes are on the crystal's structure and ground state.", "Learned potentials relaxed some other structures of this formula and put them higher, and DFT didn't calculate them, so one may still be lower."]}, "run_times": {"this_property": ["HSE06 single point with band energies (13 atoms, 45 k-points, bands at 7 k-points, spin-polarised): 40 s on 16 vCPUs (AMD EPYC).", "r²SCAN+U single point with independent-particle optics, 2 runs (13 atoms, 294 k-points, spin-polarised): 45 s (1 k-point for the optics, 44 empty bands) and 8.5 min (60 empty bands) on 16 vCPUs (AMD EPYC).", "Together these used 2.6 vCPU-hours."]}}